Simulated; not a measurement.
{"formula": "C8H5ClN2O6", "space_group": "P-1", "property": "relaxed structure and formation energy", "method": {"name": "r²SCAN+rVV10", "program": "dft", "known_error": "On molecular and organic crystals with hydrogen in our tests, none with a Hubbard U, it put 14 formation energies 0.1 eV per atom below their measured enthalpies, and made volumes 5% too small, on average. Its competing phases and elements may have used any of our builds. Put on one zero, their energies agreed within 0.13 meV per atom in nine of ten, but about one magnetic run in fifty ended in another state."}, "notes": ["The hull is built from a list of measured and predicted phases of these elements, in the same method. Most of those were relaxed by a learned potential and then loosely by DFT, which in a few left the potential's cell as it was.", "The formation energy leaves out zero-point energy, which matters with so much hydrogen.", "The cohesive energy is relative to free atoms, and not to free molecules.", "An organic compound can lie far above the hull and still keep, since its bonds change only over high barriers.", "The groups are judged by their atoms' distances, and leave out bonds to metals.", "A label such as C1 counts that element's sites, in the structure's order.", "The formation energy is relative to graphite, H₂ molecules, O₂ molecules, N₂ molecules and Cl₂ molecules.", "Our list of phases has no other structure of this formula, so none was compared.", "In a crystal of molecules, the gap in r²SCAN+rVV10 was typically 35 to 45% narrower than by G₀W₀ in our tests."], "values": {"formation_energy_eV_per_atom": -0.237, "energy_above_hull_meV_per_atom": 556, "cohesive_energy_eV_per_atom": 4.84, "band_gap_eV": 2.9, "gap_is_direct": false, "least_direct_gap_eV": 2.91, "density_g_per_cm3": 1.82, "volume_Å3_per_atom": 10.79, "magnetic_order": "none", "covalent_groups_of_non_metals_per_formula_unit": {"C8H5ClN2O6": 1}, "dimensions_of_bonding": 0, "is_polar": false, "nearest_neighbours_Å": {"C–H": 1.08, "C–O": 1.21, "O–N": 1.22, "C–C": 1.38, "C–Cl": 1.71}, "neighbours": {"C1 and C3": "2 C at 1.38 to 1.40 Å and 1 N at 1.47 to 1.48 Å", "C2": "2 C at 1.39 and 1.40 Å (116° apart) and 1 Cl at 1.71 Å", "C4 and C5": "1 H at 1.08 Å and 2 C at 1.38 to 1.39 Å (C–C–C 119 to 120°)", "C6": "3 H (1 at 1.08 and 2 at 1.09 Å) and 1 O at 1.45 Å", "C7": "3 C (2 at 1.39 and 1 at 1.49 Å)", "C8": "2 O at 1.21 and 1.33 Å (125° apart) and 1 C at 1.49 Å", "H1, H2, H3, H4 and H5": "1 C at 1.08 to 1.09 Å", "O1, O2, O3 and O5": "1 N at 1.22 Å", "O4": "1 C at 1.21 Å", "O6": "2 C at 1.33 and 1.45 Å (115° apart)", "N1 and N2": "2 O at 1.22 Å (125 to 126° apart) and 1 C at 1.47 to 1.48 Å", "Cl": "1 C at 1.71 Å"}, "lowest_mixture_of_other_formulas": [{"formula": "CO2", "space_group": "Pa-3", "share_of_atoms": 0.341, "formation_energy_eV_per_atom": -1.384, "structure_is_from": "the Materials Project"}, {"formula": "NH4Cl", "space_group": "P-43m", "share_of_atoms": 0.273, "formation_energy_eV_per_atom": -0.706, "structure_is_from": "the Materials Project"}, {"formula": "C", "share_of_atoms": 0.204}, {"formula": "C3H3O3N3", "space_group": "C2/c", "share_of_atoms": 0.182, "formation_energy_eV_per_atom": -0.711, "structure_is_from": "the Materials Project"}], "energy_above_that_mixture_meV_per_atom": 556}, "measured": ["Measured at 93 K: a = 4.858 Å, b = 9.444 Å, c = 11.369 Å, α = 73.36°, β = 88.09° and γ = 87.47° (Liu et al., Acta Crystallographica E, 2010; COD 2224812). The relaxed volume is 4.9% smaller. In the measured cell, the relaxed fractional coordinates put every atom but H within 0.10 Å of its measured place, and every H within 0.22 Å. A measured place of H is often rough, above all where it was found with X-rays, which hardly see H and put it too near the atom that it is bonded to.", "Measured: volume 11.34 Å³/atom (93 K, diffraction)."], "structure": {"cell": {"a": 4.744, "b": 9.321, "c": 11.228, "alpha": 73.33, "beta": 87.3, "gamma": 87.13}, "sites": [["C", "2i", -0.0023, 0.3063, 0.3784], ["C", "2i", 0.0592, 0.456, 0.3186], ["C", "2i", 0.0795, 0.476, 0.7911], ["C", "2i", 0.1911, 0.7692, 0.6702], ["C", "2i", 0.2707, 0.5476, 0.8404], ["C", "2i", 0.2748, 0.0002, 0.169], ["C", "2i", 0.3253, 0.6965, 0.7796], ["C", "2i", 0.4643, 0.2283, 0.1671], ["H", "2i", 0.0587, 0.0337, 0.1889], ["H", "2i", 0.2303, 0.8849, 0.6216], ["H", "2i", 0.3192, 0.8832, 0.2168], ["H", "2i", 0.3113, 0.0232, 0.0689], ["H", "2i", 0.3735, 0.4875, 0.9253], ["O", "2i", 0.0116, 0.881, 0.4372], ["O", "2i", 0.1929, 0.2235, 0.8406], ["O", "2i", 0.1897, 0.7038, 0.0755], ["O", "2i", 0.3038, 0.296, 0.0873], ["O", "2i", 0.3554, 0.2563, 0.5197], ["O", "2i", 0.4711, 0.081, 0.218], ["N", "2i", 0.023, 0.3184, 0.8576], ["N", "2i", 0.1237, 0.2216, 0.4959], ["Cl", "2i", 0.2749, 0.5613, 0.3746]], "relaxed_in": "r²SCAN+rVV10", "before_relaxation": {"source": "a measured one from the Crystallography Open Database", "space_group": "P-1", "cell": {"a": 4.858, "b": 9.444, "c": 11.369, "alpha": 73.36, "beta": 88.09, "gamma": 87.47}, "sites": [["C", "2i", 0.007, 0.308, 0.3755], ["C", "2i", 0.0622, 0.4551, 0.3184], ["C", "2i", 0.0754, 0.4763, 0.7898], ["C", "2i", 0.1779, 0.7677, 0.6728], ["C", "2i", 0.263, 0.5477, 0.8388], ["C", "2i", 0.2922, 0.0029, 0.1694], ["C", "2i", 0.3126, 0.6939, 0.7807], ["C", "2i", 0.4771, 0.2304, 0.1662], ["H", "2i", 0.1036, 0.0346, 0.186], ["H", "2i", 0.2119, 0.8685, 0.6328], ["H", "2i", 0.3196, 0.8969, 0.21], ["H", "2i", 0.3221, 0.0219, 0.0807], ["H", "2i", 0.3568, 0.4967, 0.9116], ["O", "2i", 0.0003, 0.8756, 0.4393], ["O", "2i", 0.183, 0.2262, 0.836], ["O", "2i", 0.1854, 0.7028, 0.0781], ["O", "2i", 0.3199, 0.2973, 0.0886], ["O", "2i", 0.3643, 0.2546, 0.5137], ["O", "2i", 0.4877, 0.0855, 0.2166], ["N", "2i", 0.0203, 0.3208, 0.8542], ["N", "2i", 0.1375, 0.2234, 0.4913], ["Cl", "2i", 0.2773, 0.559, 0.3756]]}}, "notes_on_the_results": {"notes": ["DFT reaches this structure both by itself and after a learned potential has taken the relaxation's first steps. No distortion of lower symmetry was looked for, except any that an order of spins or orbitals brings, so the crystal may be unstable against one.", "The strongest bonds, judged by their lengths, form separate C₈H₅O₆N₂Cl groups, and the shortest contact between those is H–O at 2.18 Å. Between atoms other than H it is O–N at 2.91 Å.", "No moments survive from a start with parallel spins.", "The band gap is indirect, from a point near k = (−0.4, 0.33, 0.33) to the zone-boundary point k = (0.5, 0, 0). At their nearest, the two edges' k-points lie 0.28 Å⁻¹ apart. The least direct gap lies at the zone-boundary point k = (0.5, 0, 0). Here k is in the reciprocal axes of the conventional cell."]}, "run_times": {"relaxation_and_ground_state": ["The learned potential PET-MAD, first guess at the structure, which DFT may not use (44 atoms): 37 s on 4 vCPUs (AMD EPYC).", "r²SCAN+rVV10 single point, 2 runs (44 atoms, 24 k-points, spin-polarised): 9 to 13 s each on 16 vCPUs (AMD EPYC).", "r²SCAN+rVV10 relaxation, 5 runs (44 atoms): from 10 s (24 k-points, 2 steps) to 33 s (16 k-points, 11 steps) on 16 vCPUs (AMD EPYC), summing to 1.8 min.", "r²SCAN+rVV10 single point with band energies, 3 runs (44 atoms, 24 k-points): from 10 s (bands at 15 k-points) to 21 s (bands at 108 k-points) on 16 vCPUs (AMD EPYC), summing to 44 s.", "Together these used 49 vCPU-minutes."]}}